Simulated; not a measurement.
{"formula": "Cs2KInBi2", "space_group": "Ibam", "property": "Bader charges", "method": {"name": "r²SCAN+rVV10, with Bader's analysis of the density", "program": "our DFT code", "known_error": "In our tests on over 100 crystals, our DFT code's and VASP's mean charges of an element differed by 0.01 e in the median, and by about 0.3 e at most, in perchlorates, where our DFT code's match a calculation with all the electrons."}, "notes": ["A Bader charge is not an oxidation state: in a salt it's usually smaller, and in an alloy it also counts how the atoms share the space.", "Our own script averages the atoms' charges, and gives any maximum of the density on a bond between two like atoms of a non-metal or metalloid to those atoms.", "The values leave out spin–orbit coupling.", "The remaining notes are on the crystal's structure and ground state.", "The ground state's two gaps alone don't show whether spin–orbit coupling has inverted the bands.", "Without spin–orbit coupling, the gap in r²SCAN+rVV10 of a compound of Pb, Bi or Po can be far wider than the real one, as it is in PbTe and Bi₂Te₃.", "With spin–orbit coupling a gap in r²SCAN+rVV10 is usually too narrow, unless the bands are inverted, so it needn't be nearer the real one than the gap without."], "values": {"mean_charges_e": {"Cs": 0.69, "K": 0.71, "In": 0.29, "Bi": -1.18}, "mean_basin_volumes_Å3": {"Cs": 45.5, "K": 23.3, "In": 27.9, "Bi": 59.6}}, "structure": {"cell": {"a": 8.065, "b": 17.031, "c": 7.708}, "sites": [["Cs", "8j", 0.2529, 0.3309, 0], ["K", "4a", 0, 0, 0.25], ["In", "4b", 0.5, 0, 0.25], ["Bi", "8j", 0.1985, 0.5979, 0]], "relaxed_in": "r²SCAN+rVV10", "starting_structure": "a calculated one from the Alexandria database"}, "ground_state": {"method": "r²SCAN+rVV10", "program": "our DFT code", "energy_above_hull_meV_per_atom": 0, "magnetic_order": "none"}, "run_times": {"this_property": ["Our DFT code, r²SCAN+rVV10 single point with Bader charges (12 atoms, 75 k-points): 30 s on 4 vCPUs (AMD EPYC)."]}}